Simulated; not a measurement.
{"formula": "La3Pt3Al8", "space_group": "C2/m", "property": "orbital make-up of the electronic states", "method": {"name": "r²SCAN, with Löwdin's projections of the states", "program": "our DFT code", "known_error": "In our tests on 61 crystals, our DFT code and VASP agreed within 0.05 eV on a centre and 1 point on a share nine times in ten, but another choice of orbitals often changes a share by 10 to 60% of itself, and typically moves a centre by 0.1 eV, or by 0.3 for an early metal's d and 0.7 for a metal's p."}, "notes": ["Our DFT code projects the states on free atoms' orbitals, made orthogonal by Löwdin's method, and our own script averages over energy, so counts and shares are approximate.", "A shell's centre is the mean energy of the middle 80% of its filled states, over all its element's atoms, and its marks are the means around their 10% and 90% points. Its count includes its share of the bonds, so a formally empty shell has one too.", "Energies are from the Fermi level, and states are counted down to −12 eV, or −17 for La 5d and Al 3p. A shell may have gaps between its marks, so its centre is a mean and needn't be a level. Weight in a distant band can pull a mark far out, and the centre too.", "Densities of states are of both spins, and are converged to about 5%, except beside narrow peaks and in dips. Those at the Fermi level are averaged over about 0.1 eV, so beside a steep edge they take in its tail.", "The rest of the states lies in shells that aren't named, such as most elements' outer s, or in no orbital, as between the atoms. Most metals' empty p shells aren't projected on, so their neighbours' counts and shares take in part of that weight.", "The d shell of La is wide enough to take in part of the neighbours' states, so its weight in the filled states and at the Fermi level can be too high.", "The f shell of La is empty in the free atom, so its count is mixed in from other states, and its weight in the filled states and at the Fermi level depends much on the projection.", "These states are calculated without spin–orbit coupling, which would split Pt 5d."], "values": {"filled_shells": {"La 5d": {"electrons_per_atom": 2.4, "centre_eV": -2.71, "lower_mark_eV": -6.3, "upper_mark_eV": -0.4}, "La 4f": {"electrons_per_atom": 0.2, "centre_eV": -1.91, "lower_mark_eV": -4.7, "upper_mark_eV": -0.3}, "Pt 5d": {"electrons_per_atom": 9.0, "centre_eV": -3.91, "lower_mark_eV": -5.3, "upper_mark_eV": -2.5}, "Al 3p": {"electrons_per_atom": 2.1, "centre_eV": -3.24, "lower_mark_eV": -7.3, "upper_mark_eV": -0.7}}, "states_at_the_fermi_level_per_eV_per_atom": 0.45, "mean_states_per_eV_per_atom_in_ranges_from_the_fermi_level": {"−1.5 to 0 eV": 0.46, "−0.3 to 0 eV": 0.39, "0 to 0.3 eV": 0.45, "0 to 1.5 eV": 0.45}, "shares_at_the_fermi_level_percent": {"Al 3p": 41, "La 5d": 33, "Pt 5d": 9, "La 4f": 4, "the rest": 13}, "states_at_the_fermi_level_per_eV_per_atom_of_its_element": {"La 5d": 0.68, "La 4f": 0.086, "Pt 5d": 0.2, "Al 3p": 0.32}}, "structure": {"cell": {"a": 16.174, "b": 4.522, "c": 9.097, "beta": 123.71}, "sites": [["La", "2a", 0, 0, 0], ["La", "4i", 0.2855, 0, 0.302], ["Pt", "2c", 0, 0, 0.5], ["Pt", "4i", 0.3504, 0, 0.9996], ["Al", "4i", 0.1303, 0, 0.4229], ["Al", "4i", 0.1545, 0, 0.8692], ["Al", "4i", 0.3489, 0, 0.7165], ["Al", "4i", 0.4913, 0, 0.324]], "relaxed_in": "r²SCAN", "starting_structure": "a calculated one from the Alexandria database"}, "ground_state": {"method": "r²SCAN", "program": "our DFT code", "energy_above_hull_meV_per_atom": 90, "magnetic_order": "none"}, "notes_on_the_results": {"notes": ["Within 1.5 eV of the Fermi level the density of states, per eV and atom and averaged over about 0.1 eV, is highest (0.61) at +1.05 eV. Within 1.5 eV of the Fermi level it is lowest (0.28) at +0.50 eV."]}, "run_times": {"this_property": ["Our DFT code, r²SCAN single point with density of states (14 atoms, 9×9×9 k-mesh, 16×16×16 k-mesh for the density of states): 2.2 min on 16 vCPUs (AMD EPYC)."]}}